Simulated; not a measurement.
{"formula": "Hf4CoP", "space_group": "P4/mcc", "property": "electric field gradients and quadrupole couplings", "method": {"name": "r²SCAN", "program": "dft", "known_error": "In our tests on 74 crystals, 83 quadrupole couplings of various elements lay typically 10% from the measured ones, and within 25% four times in five, though small ones can be far off."}, "notes": ["The gradients are for atoms at rest. Vzz is the tensor's principal value of largest size. A coupling is the size of eQVzz/h, for the isotope's tabulated quadrupole moment Q (Stone, IAEA, INDC(NDS)-0833, 2021).", "Spin–orbit coupling is left out, which can move the gradients at and beside Hf. In our tests it moved some heavy elements' by next to nothing, and Bi's in Bi₂Se₃ by over half.", "The remaining notes are on the crystal's structure and ground state.", "r²SCAN puts the magnetic metals Cr, Fe and Co too low in energy beside many of their compounds, so one that has been made can seem unstable, most of all where that element is among its competing phases."], "caution": "Some of these results are doubtful; see the notes after them.", "values": {"sites": {"Hf": {"Vzz_1e21_V_per_m2": 8.11, "asymmetry": 0.29, "isotope": "177Hf", "quadrupole_coupling_size_MHz": 661, "highest_NQR_line_MHz": 140}, "Co": {"Vzz_1e21_V_per_m2": -0.88, "asymmetry": 0.0, "Vzz_axis": "along c (towards a neighbouring Co)", "isotope": "59Co", "quadrupole_coupling_size_MHz": 8.94, "highest_NQR_line_MHz": 1.92}, "P": {"Vzz_1e21_V_per_m2": 7.48, "asymmetry": 0.0}}}, "structure": {"cell": {"a": 6.318, "c": 5.356}, "sites": [["Hf", "8m", 0.1577, 0.3296, 0], ["Co", "2a", 0, 0, 0.25], ["P", "2c", 0.5, 0.5, 0.25]], "relaxed_in": "r²SCAN", "starting_structure": "a calculated one from the Materials Project"}, "ground_state": {"method": "r²SCAN", "program": "dft", "energy_above_hull_meV_per_atom": 101, "magnetic_order": "none"}, "notes_on_the_results": {"notes": ["By Löwdin's projections, Co's d orbitals hold 7.89 electrons, and dxy + dx²−y² − (dxz + dyz)/2 − dz² is +0.09, with z along the axis of Vzz. These counts move charge from anions to cations, so they compare only between sites with like neighbours, and to about 0.03 electron. A positive imbalance makes Vzz more positive, but uneven p orbitals, which aren't counted, often outweigh it.", "At Hf and P, a coarser mesh of k-points may change the gradient by up to a quarter, or by 0.04 × 10²¹ V/m² where it is small."]}, "run_times": {"this_property": ["r²SCAN single point with electric field gradients (12 atoms, 864 k-points): 19 s on 16 vCPUs (AMD EPYC).", "r²SCAN single point with electric field gradients (12 atoms, 384 k-points): 55 s on 4 vCPUs (AMD EPYC).", "r²SCAN single point (12 atoms, 384 k-points): 75 s on 4 vCPUs (AMD EPYC).", "Together these used 14 vCPU-minutes."]}}